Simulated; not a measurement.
{"formula": "NaLi2Sb", "space_group": "Fm-3m", "property": "Raman spectrum", "method": {"name": "harmonic modes at Γ, from force constants, Born charges and Raman tensors by perturbation theory in r²SCAN, with Placzek's formula for a powder's areas at 532 nm and 300 K, off resonance", "program": "The DFT code, with our own scripts for the modes, their symmetries and their areas", "known_error": "In our tests on 40 insulators, half of 110 measured Raman lines were met within 1.4%, and nine in ten within 7%; the line of largest area was the one that is measured strongest in 8 of 10 crystals (whose spectra we took from memory), and no efficiency was set against a measured one."}, "notes": ["Only a few kinds of bond are examined in naming a mode's motion, so it may also stretch others.", "The values leave out spin–orbit coupling.", "The remaining notes are on the crystal's structure and ground state.", "With spin–orbit coupling a gap in r²SCAN is usually too narrow, so it needn't be nearer the real one than the gap without."], "caution": "Some of these results are doubtful; see the notes after them.", "structure": {"cell": {"a": 6.809}, "sites": [["Na", "4a", 0, 0, 0], ["Li", "8c", 0.25, 0.25, 0.25], ["Sb", "4b", 0.5, 0.5, 0.5]], "relaxed_in": "r²SCAN", "starting_structure": "a calculated one from the Materials Project"}, "values": {"lines_allowed_by_symmetry": 1, "strongest_line_cm-1": 300, "strongest_line_percent_of_area": 100, "strongest_line_efficiency_1e-9_per_cm_per_sr": 350, "total_efficiency_1e-9_per_cm_per_sr": 350, "lines": [{"frequency_cm-1": 300, "symmetry": "T2g", "area_percent_of_strongest": 100, "kinetic_energy_and_motion": "Li 100%; stretches Li–Sb"}], "optical_modes_by_where_symmetry_allows_them": {"Raman": "T2g", "infrared": "2T1u"}, "mean_electronic_permittivity": 7.76}, "ground_state": {"method": "r²SCAN", "program": "dft", "energy_above_hull_meV_per_atom": 0, "magnetic_order": "none"}, "notes_on_the_results": {"notes": ["With a least direct gap of only 2.41 eV in r²SCAN, the Raman strengths are rough, and in our test a gap of 1.2 eV gave ZnO the wrong strongest line. They grow fast as a gap narrows, so any error in the gap shows in them, and a laser of 2.33 eV that is near the real gap, or above it, gives other strengths, by resonance.", "A separate calculation of its harmonic spectrum, by frozen waves, found no imaginary mode at its own wavevectors.", "The remaining notes are on the crystal's structure and ground state.", "Without spin–orbit coupling, a narrow gap in r²SCAN of a compound of Sb, Te, Hg or Tl can be too wide as well as too narrow."]}, "run_times": {"this_property": ["r²SCAN DFPT Γ-point phonons, permittivity and Born charges with their ground state (4 atoms, 6×6×6 k-mesh, further k-points of its own for the field's response): 18 s on 4 vCPUs (AMD EPYC).", "r²SCAN DFPT Raman tensors and χ⁽²⁾ with their ground state (4 atoms, 5×5×5 k-mesh, 9×9×9 k-mesh for the density and further k-points of its own for the field's response): 31 s on 16 vCPUs (Intel Xeon).", "Together these used 9.5 vCPU-minutes."]}}